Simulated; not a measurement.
{"formula": "YBiSe3", "space_group": "R3m", "property": "Bader charges", "method": {"name": "r²SCAN+rVV10, with Bader's analysis of the density", "program": "our DFT code", "known_error": "In our tests on over 100 crystals, our DFT code's and VASP's mean charges of an element differed by 0.01 e in the median, and by about 0.3 e at most, in perchlorates, where our DFT code's match a calculation with all the electrons."}, "notes": ["Sites are numbered by element in the order of the structure's list, and are given only where an element's atoms differ by 0.05 e or more.", "A Bader charge is not an oxidation state: in a salt it's usually smaller, and in an alloy it also counts how the atoms share the space.", "Our own script averages the atoms' charges, and gives any maximum of the density on a bond between two like atoms of a non-metal or metalloid to those atoms.", "The values leave out spin–orbit coupling.", "The remaining notes are on the crystal's structure and ground state.", "Without spin–orbit coupling, the gap in r²SCAN+rVV10 of a compound of Pb, Bi or Po can be far wider than the real one, as it is in PbTe and Bi₂Te₃.", "With spin–orbit coupling a gap in r²SCAN+rVV10 is usually too narrow, so it needn't be nearer the real one than the gap without."], "structure": {"cell": {"a": 4.126, "c": 29.045}, "sites": [["Y", "3a", 0, 0, 0], ["Bi", "3a", 0, 0, 0.201], ["Se", "3a", 0, 0, 0.3815], ["Se", "3a", 0, 0, 0.6048], ["Se", "3a", 0, 0, 0.8151]], "relaxed_in": "r²SCAN+rVV10", "starting_structure": "a calculated one, made by putting other elements into a structure from the Materials Project or the Crystallography Open Database and relaxing it with the learned potential PET-OMat"}, "values": {"mean_charges_e": {"Y": 1.93, "Bi": 1.11, "Se": -1.01}, "charges_of_unlike_sites_e": {"Se1": -1.22, "Se2": -1.21, "Se3": -0.62}, "mean_basin_volumes_Å3": {"Y": 15.4, "Bi": 24.4, "Se": 34.3}}, "ground_state": {"method": "r²SCAN+rVV10", "program": "our DFT code", "energy_above_hull_meV_per_atom": 36, "magnetic_order": "none"}, "run_times": {"this_property": ["Our DFT code, r²SCAN+rVV10 single point with Bader charges (5 atoms, 338 k-points): 21 s on 4 vCPUs (AMD EPYC)."]}}